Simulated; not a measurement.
{"formula": "Ag2FeSnS4", "space_group": "I-42m", "property": "surface energy and band edges", "of": {"face": "(0 0 1)", "termination": "half a plane of Ag, with 2 S at 1.62 Å beneath it as cut", "pattern": "1 of 2 that end so"}, "method": {"name": "r²SCAN on a slab, with HSE06 for the band edges that are marked so", "program": "dft", "known_error": "Magnets with a gap are untested, and on ten faces of other crystals ionisation energies were on average 0.8 eV too low in r²SCAN and 0.4 eV off in HSE06, and up to 1.7 and 1.1 too low."}, "notes": ["The slab was started in the crystal's magnetic order, and no other was tried at the face.", "The moments are sizes, for each element's outermost atoms, however deep those lie. Each is within a sphere whose radius is about 0.4 of its atom's shortest bond, so a change in that bond at the face changes the value by that alone.", "The cut leaves half of one plane on each side, and a face that ends in a whole plane can have very different values.", "The cut breaks 13.0 Ag–S (2.54 Å) bonds per nm², for the two new faces together.", "The slab's atoms weren't shaken in DFT, so any distortion that orders the orbitals at the face may have been missed. In our tests with a U on six faces whose ions have a choice of orbitals, shaking lowered two surface energies, by 12 and 23%.", "The slab is bare and stoichiometric. A learned potential (PET-OMat) chose its cut and starting positions, from which r²SCAN relaxed it, with its middle held. A reconstruction may have been missed.", "The values leave out spin–orbit coupling.", "The remaining notes are on the crystal's structure and ground state.", "r²SCAN can choose the wrong magnetic order, or give one to a crystal that really has none."], "caution": "Some of these results are doubtful; see the notes after them.", "values": {"surface_energy_J_per_m2": 0.38, "ionisation_energy_eV": 4.8, "electron_affinity_eV": 4.12, "ionisation_energy_hse06_eV": 5.72, "electron_affinity_hse06_eV": 4.0, "gap_at_face_eV": 0.68, "tensile_surface_stress_averaged_over_directions_N_per_m": -0.3, "outer_atoms_move_out_from_slab_middle_A": {"Ag": -1.18}, "moment_within_spheres_of_topmost_atoms_μB": {"Fe": 3.3}, "their_moment_within_spheres_in_the_crystal_μB": {"Fe": 3.27}}, "structure": {"cell": {"a": 5.542, "c": 11.906}, "sites": [["Ag", "4d", 0, 0.5, 0.25], ["Fe", "2a", 0, 0, 0], ["Sn", "2b", 0, 0, 0.5], ["S", "8i", 0.2407, 0.2407, 0.1139]], "relaxed_in": "r²SCAN", "starting_structure": "a calculated one from the Materials Project", "slab": {"atoms": 48, "thickness_A": 17.9, "surface_cell": {"a": 5.54, "b": 11.08, "gamma": 90.0}}}, "ground_state": {"method": "r²SCAN", "program": "dft", "energy_above_hull_meV_per_atom": 26, "magnetic_order": "antiferromagnetic"}, "notes_on_the_results": {"notes": ["Relaxing moves Ag atoms by up to 1.2 Å, so the values are of a face that has rearranged, and may no longer end as it was cut.", "Another cut of this face gives 0.38 J/m².", "The remaining notes are on the crystal's structure and ground state.", "Without a U, the gap in r²SCAN of a compound with moments on an open d shell can be several times too narrow."]}, "run_times": {"this_property": ["The learned potential PET-OMat, first guess at the structure, which DFT may not use (16 atoms): 7 s on 4 vCPUs (Intel Xeon).", "The learned potential PET-OMat, screening and relaxations of candidate slabs, 3 runs (at most 96 atoms): from 1.8 min (1 face) to 7.2 min (13 faces) on 16 vCPUs, summing to 11 min.", "r²SCAN relaxation in a fixed cell, 10 runs (spin-polarised, cell with vacuum): from 41 s (32 atoms, 8 k-points, 5 steps) to 9.6 min (64 atoms, 16 k-points, 6 steps) on 16 vCPUs (AMD EPYC), summing to 38 min.", "r²SCAN relaxation in a fixed cell (96 atoms, 16 k-points, spin-polarised, cell with vacuum, 10 steps): 12 min on 32 vCPUs (AMD EPYC).", "r²SCAN single point, 23 runs (spin-polarised): from 16 s (16 atoms, 108 k-points) to 41 min (80 atoms, 40 k-points, cell with vacuum) on 16 vCPUs, summing to 1.9 h.", "r²SCAN single point, 2 runs (96 atoms, 36 k-points, spin-polarised, cell with vacuum): 14 to 28 min each on 32 vCPUs (Intel Xeon).", "r²SCAN single point with band energies, 5 runs (spin-polarised): from 15 s (16 atoms, 64 k-points, bands at 1 k-point) to 8.6 min (80 atoms, 12 k-points, bands at 17 k-points, cell with vacuum) on 16 vCPUs (AMD EPYC), summing to 20 min.", "r²SCAN single point with band energies (16 atoms, 25 k-points, bands at 1 k-point, spin-polarised): 23 s on 4 vCPUs (AMD EPYC).", "HSE06 single point with band energies (16 atoms, 25 k-points, bands at 5 k-points, spin-polarised): 76 s on 16 vCPUs (AMD EPYC).", "HSE06 single point, 3 runs (6 k-points, spin-polarised, cell with vacuum): from 3.8 min (32 atoms) to 12 min (48 atoms) on 16 vCPUs (AMD EPYC), summing to 20 min.", "Together these used 84 vCPU-hours.", "These runs were for 6 cuts of its faces together."]}}